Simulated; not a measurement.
{"formula": "Cs3Bi2Br9", "space_group": "P-3m1", "property": "dielectric response", "method": {"name": "r²SCAN perturbation theory for the field, and r²SCAN+rVV10 finite displacements for the vibrations, at 0 K", "program": "dft", "known_error": "In our tests of r²SCAN on salts of Pb or Bi, without spin–orbit coupling, the static permittivity was typically 17% from the measured one and up to 68% (12 crystals), and no electronic permittivity under 10 was compared with a measurement."}, "notes": ["The indices and the reflectance, at normal incidence, hold well below the gap and above the vibrations, and the polarisability is by Clausius and Mossotti's relation. A single permittivity is a mean over directions, and the single index and the reflectance follow from the mean electronic permittivity. The principal indices are listed lowest first, and the birefringence is their spread.", "Tensors have x along a and y in the plane of a and b, and a Born tensor is that of the atom at its site's listed position, with a row for each direction of the field. An element's sites are numbered in the structure's order.", "The listed frequencies are harmonic, at Γ and transverse, with each degenerate set given once. Stability away from Γ wasn't calculated.", "The remaining notes are on the crystal's structure and ground state.", "Without spin–orbit coupling, the gap in r²SCAN+rVV10 of a compound of Pb, Bi or Po can be far wider than the real one, as it is in PbTe and Bi₂Te₃.", "With spin–orbit coupling a gap in r²SCAN+rVV10 is usually too narrow, so it needn't be nearer the real one than the gap without."], "caution": "Some of these results are doubtful; see the notes after them.", "structure": {"cell": {"a": 7.896, "c": 9.798}, "sites": [["Cs", "1a", 0, 0, 0], ["Cs", "2d", "1/3", "2/3", 0.336], ["Bi", "2d", "1/3", "2/3", 0.8068], ["Br", "3e", 0.5, 0, 0], ["Br", "6i", 0.1638, 0.8362, 0.6593]], "relaxed_in": "r²SCAN+rVV10", "starting_structure": "a measured one from the Crystallography Open Database"}, "values": {"static_permittivity": 9.52, "electronic_permittivity": 3.89, "ionic_permittivity": 5.63, "refractive_index": 1.97, "principal_refractive_indices": [1.969, 1.973, 1.973], "birefringence": 0.005, "reflectance_below_the_gap": 0.107, "electronic_polarisability_Å3_per_formula_unit": 62.0, "static_permittivity_tensor": [[9.45, 0, 0], [0, 9.45, 0], [0, 0, 9.66]], "electronic_permittivity_tensor": [[3.89, 0, 0], [0, 3.89, 0], [0, 0, 3.88]], "born_charges_e": [{"site": "Cs1", "mean": 1.29, "tensor": [[1.44, 0, 0], [0, 1.44, 0], [0, 0, 0.98]]}, {"site": "Cs2", "mean": 1.32, "tensor": [[1.25, 0, 0], [0, 1.25, 0], [0, 0, 1.48]]}, {"site": "Bi", "mean": 4.33, "tensor": [[4.35, 0, 0], [0, 4.35, 0], [0, 0, 4.29]]}, {"site": "Br1", "mean": -1.67, "tensor": [[-0.71, 0, 0], [0, -2.55, -1.65], [0, -1.22, -1.75]]}, {"site": "Br2", "mean": -1.26, "tensor": [[-1.61, 0.55, -0.66], [0.55, -0.98, 0.38], [-0.77, 0.45, -1.21]]}], "infrared_active_frequencies_cm-1": [16, 31, 39, 41, 43, 50, 64, 66, 71, 75, 131, 149, 170, 181], "permittivity_that_each_adds": [0.03, 0.01, 0.0, 1.41, 1.07, 0.02, 0.64, 0.17, 0.03, 0.04, 1.27, 0.61, 0.31, 0.02], "other_optical_frequencies_cm-1": [20, 28, 32, 38, 39, 49, 66, 68, 77, 92, 169, 195], "highest_polar_longitudinal_frequency_cm-1": 190}, "measured": ["The measured highest Raman-active phonon that isn't an LO mode is 191 cm⁻¹, at room temperature, by Raman scattering, on a powder (Samanta et al., arXiv:2302.00226, 2023).", "A measured frequency includes anharmonicity, which a harmonic one leaves out, and a mode that the measurement doesn't see can lie higher.", "Measured: highest zone-centre phonon 192 cm⁻¹ (trigonal (I), powder, 300 K, Raman).", "Measured: highest zone-centre phonon 190 cm⁻¹ (vacancy-ordered layered perovskite, 300 K, Raman spectroscopy).", "Measured: static permittivity 11.75 (single crystal)."], "ground_state": {"method": "r²SCAN+rVV10", "program": "dft", "energy_above_hull_meV_per_atom": 0, "magnetic_order": "none"}, "notes_on_the_results": {"notes": ["Of the 5.63 that the ions add to the mean permittivity, 1.41 comes from the vibration at 41 cm⁻¹ (kinetic energy 72% Cs, 14% Bi and 14% Br), 1.27 from that at 131 cm⁻¹ (83% Br and 17% Bi) and 1.07 from that at 43 cm⁻¹ (81% Cs and 14% Br). The polar vibrations' mean frequency, weighted by what each adds and taken over inverse squares, is 57 cm⁻¹. That leaves out those under 41 cm⁻¹, which together add only 0.05.", "The lowest optical vibration's kinetic energy is 95% Br, and the highest one's 76% Br and 24% Bi.", "The lowest frequency is too near zero to tell whether the crystal would distort, since for such a vibration a real one under 20 cm⁻¹ can't be told from an imaginary one.", "The structure's symmetry forbids piezoelectricity."]}, "run_times": {"this_property": ["r²SCAN+rVV10 finite-difference Γ-point phonons with their ground state (14 atoms, 36 k-points): 50 s on 16 vCPUs (AMD EPYC).", "r²SCAN DFPT permittivity and Born charges with their ground state (14 atoms, 36 k-points, further k-points of its own for the field's response): 15 s on 16 vCPUs (AMD EPYC).", "Together these used 17 vCPU-minutes."]}}